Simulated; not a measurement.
{"formula": "In2SnSe", "space_group": "I-42d", "property": "Bader charges", "method": {"name": "r²SCAN+rVV10, with Bader's analysis of the density", "program": "our DFT code", "known_error": "In our tests on over 100 crystals, our DFT code's and VASP's mean charges of an element differed by 0.01 e in the median, and by about 0.3 e at most, in perchlorates, where our DFT code's match a calculation with all the electrons."}, "notes": ["A Bader charge is not an oxidation state: in a salt it's usually smaller, and in an alloy it also counts how the atoms share the space.", "Our own script averages the atoms' charges, and gives any maximum of the density on a bond between two like atoms of a non-metal or metalloid to those atoms.", "Electrons between the atoms, as in an electride, count as an atom's unless the density has a maximum there.", "The values leave out spin–orbit coupling."], "caution": "The crystal's structure or ground state is in some doubt; see the notes after the results.", "structure": {"cell": {"a": 6.34, "c": 12.959}, "sites": [["In", "8d", 0.2526, 0.25, 0.125], ["Sn", "4a", 0, 0, 0], ["Se", "4b", 0, 0, 0.5]], "relaxed_in": "r²SCAN+rVV10", "starting_structure": "a calculated one from the Alexandria database"}, "values": {"mean_charges_e": {"In": 0.56, "Sn": -0.25, "Se": -0.87}, "mean_basin_volumes_Å3": {"In": 28.1, "Sn": 37.7, "Se": 36.4}}, "ground_state": {"method": "r²SCAN+rVV10", "program": "our DFT code", "energy_above_hull_meV_per_atom": 54, "magnetic_order": "none"}, "notes_on_the_results": {"notes": ["The remaining notes are on the crystal's structure and ground state.", "The ground state's bands, in r²SCAN+rVV10, touch or overlap only slightly, and that functional can close a real gap."]}, "run_times": {"this_property": ["Our DFT code, r²SCAN+rVV10 single point with Bader charges (8 atoms, 392 k-points): 41 s on 4 vCPUs (AMD EPYC)."]}}